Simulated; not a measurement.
{"formula": "Li4CoH6", "space_group": "P4/mnc", "property": "lattice thermal conductivity", "of": {"temperature_K": 300}, "method": {"name": "harmonic phonons by finite displacements in r²SCAN", "program": "Our DFT code for the forces and phonopy 4.13 for the interpolation, with our own scripts for the force constants and sums", "known_error": "In our tests of r²SCAN, 11 of 136 crystals with a measured structure had an imaginary mode, and in 7 crystals whose lowest mode was at 20i to 73i cm⁻¹, VASP's lay within 9 cm⁻¹ of it."}, "notes": ["The electrons are smeared by 0.15 eV, which weakens any anomaly that comes from the Fermi surface.", "The k-points can move a metal's low modes far: in our tests a denser mesh raised one by half in one metal, and made a large imaginary one real in another.", "The spectrum is that of this magnetic state, and weak moments that the real metal lacks could hide an instability.", "The remaining notes are on the crystal's structure and ground state.", "r²SCAN can give a metal moments that are too large, or that the real one lacks, and can choose the wrong order.", "r²SCAN puts the magnetic metals Cr, Fe and Co too low in energy beside many of their compounds, so this crystal's energy above the hull may be too high."], "caution": "Some of these results are doubtful; see the notes after them.", "values": {"conductivity_W_per_m_K": null}, "structure": {"cell": {"a": 5.639, "c": 5.733}, "sites": [["Li", "8g", 0.2, 0.7, 0.25], ["Co", "2a", 0, 0, 0], ["H", "4e", 0, 0, 0.2771], ["H", "8h", 0.0566, 0.2791, 0]], "relaxed_in": "r²SCAN", "starting_structure": "a calculated one from the Alexandria database"}, "ground_state": {"method": "r²SCAN", "program": "our DFT code", "energy_above_hull_meV_per_atom": 36, "magnetic_order": "antiferromagnetic", "kind_of_order_is_decided_in_this_method": false}, "notes_on_the_results": {"notes": ["No conductivity was calculated, since the Boltzmann equation needs every phonon to be real.", "The imaginary modes weren't calculated again with more k-points, although too few can make one where the bands are steep.", "There are imaginary modes at 3 of the 6 wavevectors that were calculated. The lowest calculated mode is 526i cm⁻¹ at A. It has 60% of its kinetic energy on H and 40% on Li, and moves the atoms mostly perpendicular to c. H moves furthest. So in r²SCAN the crystal would distort at 0 K, but that functional can invent such a mode in a magnetic metal. In our test it gave a stable ferromagnet (hcp Co) a mode of about 250i cm⁻¹ in two codes, where PBEsol has a real one at 266 cm⁻¹.", "The remaining notes are on the crystal's structure and ground state.", "The magnetic order is undecided, since the lowest states are too close to rank with confidence.", "The ground state's Fermi level lies about 1.0 eV above a gap of about 1.6 eV, with 2 electrons between them for every 22 atoms."]}, "run_times": {"this_property": ["Our DFT code, r²SCAN single point, 48 runs (spin-polarised): from 9 s (22 atoms, 256 k-points) to 1.8 min (44 atoms, 128 k-points) on 16 vCPUs, summing to 36 min.", "phonopy, phonon spectrum and thermal properties from given force constants (22 atoms): 2 s on 4 vCPUs (Intel Xeon).", "phonopy, phonon density of states from given force constants (22 atoms): 1 s on 4 vCPUs (Intel Xeon).", "Together these used 9.5 vCPU-hours."]}}